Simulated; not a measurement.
{"formula": "FrAg2AuS2", "space_group": "C2/m", "property": "electric field gradients and quadrupole couplings", "method": {"name": "r²SCAN+rVV10", "program": "dft", "known_error": "These runs use's own PAW data, which differ from the ground state's."}, "notes": ["The gradients are for atoms at rest. Vzz is the tensor's principal value of largest size. A coupling is the size of eQVzz/h, for the isotope's tabulated quadrupole moment Q (Stone, IAEA, INDC(NDS)-0833, 2021).", "Spin–orbit coupling is left out, which can move the gradients at and beside Au. In our tests it moved some heavy elements' by next to nothing, and Bi's in Bi₂Se₃ by over half.", "We haven't compared a gradient at Fr with measurement, so the known error doesn't cover it.", "The remaining notes are on the crystal's structure and ground state.", "Nearly all the compounds of Fr from which the hull is built are copies of like elements' compounds, so a missing competing phase is likelier than usual.", "r²SCAN+rVV10 puts Cu's and Ag's filled d levels too high, so such a compound's gap is typically 0.6 to 1.1 eV too narrow, and can close."], "caution": "Some of these results are doubtful; see the notes after them.", "structure": {"cell": {"a": 10.621, "b": 5.927, "c": 5.552, "beta": 92.31}, "sites": [["Fr", "2a", 0, 0, 0], ["Ag", "4f", 0.25, 0.25, 0.5], ["Au", "2d", 0, 0.5, 0.5], ["S", "4i", 0.3349, 0, 0.211]], "relaxed_in": "r²SCAN+rVV10", "starting_structure": "a guess, made by putting other elements into another crystal's structure, with its cell estimated from like compounds, by learned potentials and a fit to DFT's volumes"}, "values": {"sites": {"Fr": {"Vzz_1e21_V_per_m2": 16.6, "asymmetry": 0.41}, "Ag": {"Vzz_1e21_V_per_m2": -19.7, "asymmetry": 0.12}, "Au": {"Vzz_1e21_V_per_m2": -50.2, "asymmetry": 0.07, "Vzz_axis": "towards a neighbouring S", "isotope": "197Au", "quadrupole_coupling_size_MHz": 664, "highest_NQR_line_MHz": 332}, "S": {"Vzz_1e21_V_per_m2": 4.17, "asymmetry": 0.88, "isotope": "33S", "quadrupole_coupling_size_MHz": 7.0, "highest_NQR_line_MHz": 3.92}}}, "ground_state": {"method": "r²SCAN+rVV10", "program": "dft", "energy_above_hull_meV_per_atom": 5, "magnetic_order": "none"}, "notes_on_the_results": {"notes": ["By Löwdin's projections in the DFT code, Au's d orbitals hold 9.69 electrons, and dxy + dx²−y² − (dxz + dyz)/2 − dz² is +0.25, with z along the axis of Vzz. These counts move charge from anions to cations, so they compare only between sites with like neighbours, and to about 0.03 electron. A positive imbalance makes Vzz more positive, but uneven p orbitals, which aren't counted, often outweigh it.", "The gradient at Au is less sure than the known error says. Those of linear gold(I) were 11 to 38% too small, and those of square-planar gold(III) up to 1.9 mm/s off, most of all where the measured one is near zero.", "Where the asymmetry is near 1, Vzz's sign and axis say little."]}, "run_times": {"this_property": ["r²SCAN+rVV10 single point with electric field gradients (6 atoms, 240 k-points): 13 s on 4 vCPUs (Intel Xeon).", "r²SCAN+rVV10 single point (6 atoms, 240 k-points): 70 s on 4 vCPUs (Intel Xeon).", "Together these used 5.5 vCPU-minutes."]}}